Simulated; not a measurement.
{"material": "amorphous Be₂La₂O₅ on GaN", "family": "amorphous insulators on GaN and silicon carbide", "design": {"channel": "GaN", "host": "Be", "guest": "La", "share": 0.5, "nitrogen": 0}, "what": "one cell of amorphous Be₂La₂O₅", "formula": "Be24La24O60", "method": "Quenched from the melt with the learned potential PET-MAD, which also gave the vibrations, and relaxed with its cell in r²SCAN (our DFT code). The gap with vibrations is from one snapshot, so its difference from the gap at rest is noisy. A gap is at Γ. It passes over one filled level for every 20 anions, and up to as many empty ones that are spread over fewer than ten atoms. The optical permittivity is from r²SCAN in VASP.", "check_against_measurements": {"summary": "Barriers for holes were compared with 18 photoemission values from three groups, mostly of simple oxides on GaN. A change of insulator within one group's values was 0.63 eV off, against 1.03 eV for predicting no change, but among the metal oxides alone it was hardly better than predicting no change. Barriers for electrons failed the same check (1.6 eV off, no better than no change), and oxynitrides, the interface's own dipole and the other properties are unchecked.", "properties": {"barrier for holes": {"bar": "missed, with an error in a change of 0.63 eV, where 0.5 was allowed and predicting no change gives 1.03", "least_change_taken_as_resolved": "0.65 eV"}}, "failed": {"barrier for electrons": "an error in a change of 1.63 eV, against a bar of 0.50 and 1.60 for predicting no change"}}, "known_limit": "Against 12 measured cases on GaN and SiC, ten of this method's conduction edges were within about 0.8 eV, as often high as low. MgO's was about 3 eV too low, and that of an oxide of Al and Ti 1.5 eV too high. So a change in the barrier for electrons between insulators was no better than predicting none.", "caveats": ["By our own rule, a cell is partly crystallised if its cations' strongest Bragg peak is over half a perfect crystal's. Glassy ones have 0.15 to 0.4 of it, and some lie between.", "The hybrid's gaps of these glasses can miss those of real films by about 2 eV either way. Silica's is 9.9 eV against a measured 8.9 (Afanas'ev and Stesmans, 2000), and MgO's barriers on GaN are 2.3 eV for holes and 0.1 for electrons, against a measured 1.2 and 2.8 (Supardan and colleagues, 2019)."], "quench_ps": 13.8, "partly_crystallised": false, "density_g_cm3": 5.297, "optical_permittivity_zz": 3.765, "gap_ev": {"r2scan": 4.445, "hse06": 5.565, "dielectric_dependent_pbe0": 6.459, "dielectric_dependent_pbe0_with_vibrations": 6.209}, "cations": {"Be": {"anions_around": 3.708, "median_bond_angstrom": 1.629}, "La": {"anions_around": 7.167, "median_bond_angstrom": 2.504}}, "largest_force_left_ev_angstrom": 0.059, "structure_from_learned_potential": {"lattice_angstrom": [[11.35, 0.0, 0.0], [0.0, 11.35, 0.0], [0.0, 0.0, 11.35]], "sites_fractional": [["La", 0.2229, 0.9254, 0.1755], ["O", 0.7916, 0.883, 0.2152], ["O", 0.4926, 0.1766, 0.2258], ["La", 0.6251, 0.8546, 0.8685], ["Be", 0.3674, 0.9659, 0.3864], ["La", 0.3181, 0.7464, 0.9124], ["O", 0.1407, 0.7736, 0.2963], ["Be", 0.1575, 0.7274, 0.4254], ["Be", 0.8182, 0.0509, 0.4968], ["O", 0.4742, 0.9921, 0.4691], ["Be", 0.3433, 0.3114, 0.5676], ["O", 0.0765, 0.5949, 0.4348], ["La", 0.9025, 0.0153, 0.0846], ["Be", 0.1109, 0.9082, 0.8866], ["Be", 0.0127, 0.6666, 0.5502], ["Be", 0.745, 0.8752, 0.625], ["La", 0.1143, 0.4285, 0.5636], ["La", 0.6718, 0.5615, 0.9827], ["Be", 0.9535, 0.1708, 0.5698], ["O", 0.5389, 0.2052, 0.8816], ["O", 0.8776, 0.5661, 0.0625], ["O", 0.8972, 0.6323, 0.2813], ["O", 0.7728, 0.1675, 0.1429], ["La", 0.1171, 0.1923, 0.3426], ["O", 0.1223, 0.6131, 0.8733], ["O", 0.272, 0.7023, 0.1109], ["Be", 0.7981, 0.5704, 0.191], ["O", 0.3555, 0.078, 0.0682], ["O", 0.4081, 0.1896, 0.5634], ["O", 0.2124, 0.9208, 0.9743], ["O", 0.139, 0.8216, 0.7802], ["O", 0.3396, 0.3613, 0.9292], ["O", 0.7061, 0.115, 0.4236], ["O", 0.7577, 0.7713, 0.997], ["La", 0.47, 0.7053, 0.2119], ["O", 0.6933, 0.4178, 0.4873], ["La", 0.7241, 0.6195, 0.4297], ["O", 0.7742, 0.302, 0.8605], ["O", 0.4581, 0.4174, 0.5444], ["Be", 0.6349, 0.3083, 0.8365], ["O", 0.0461, 0.1388, 0.6765], ["La", 0.9487, 0.8691, 0.3472], ["O", 0.0274, 0.7539, 0.0973], ["La", 0.2471, 0.4521, 0.1041], ["Be", 0.1284, 0.6866, 0.7616], ["La", 0.1622, 0.2514, 0.8412], ["O", 0.2747, 0.3605, 0.6826], ["La", 0.6192, 0.9558, 0.3194], ["O", 0.6827, 0.6598, 0.1815], ["Be", 0.3573, 0.003, 0.7742], ["O", 0.2558, 0.3263, 0.4506], ["O", 0.9582, 0.3023, 0.5141], ["Be", 0.5894, 0.3955, 0.5696], ["O", 0.7837, 0.587, 0.8026], ["O", 0.2575, 0.0319, 0.4359], ["La", 0.4792, 0.794, 0.572], ["O", 0.4154, 0.4999, 0.2207], ["O", 0.7579, 0.4399, 0.216], ["O", 0.0478, 0.7991, 0.511], ["O", 0.0504, 0.0191, 0.2309], ["O", 0.1266, 0.6306, 0.642], ["O", 0.5588, 0.413, 0.9043], ["Be", 0.0228, 0.5861, 0.3137], ["O", 0.4224, 0.9339, 0.8742], ["O", 0.2727, 0.0868, 0.8345], ["O", 0.0915, 0.4063, 0.9771], ["La", 0.1324, 0.9606, 0.606], ["O", 0.5076, 0.6746, 0.9316], ["Be", 0.316, 0.0193, 0.9502], ["Be", 0.0748, 0.4857, 0.8688], ["Be", 0.3637, 0.0623, 0.5377], ["La", 0.435, 0.3433, 0.3387], ["O", 0.3488, 0.6654, 0.7064], ["O", 0.8818, 0.6192, 0.5838], ["Be", 0.2531, 0.6762, 0.6098], ["La", 0.8015, 0.2853, 0.3398], ["O", 0.5684, 0.7534, 0.3913], ["Be", 0.9715, 0.6337, 0.1385], ["O", 0.2775, 0.2641, 0.2055], ["Be", 0.7094, 0.7981, 0.1282], ["O", 0.5844, 0.8753, 0.1185], ["O", 0.7855, 0.91, 0.4978], ["O", 0.0893, 0.5657, 0.1957], ["Be", 0.4647, 0.313, 0.9225], ["La", 0.5893, 0.1004, 0.052], ["O", 0.9882, 0.1775, 0.9609], ["Be", 0.7779, 0.6748, 0.6849], ["O", 0.6226, 0.9301, 0.6675], ["O", 0.7321, 0.0166, 0.9323], ["La", 0.4266, 0.478, 0.7497], ["O", 0.616, 0.3408, 0.6921], ["O", 0.2785, 0.738, 0.4958], ["La", 0.8273, 0.4167, 0.6874], ["O", 0.9847, 0.296, 0.2415], ["La", 0.598, 0.1244, 0.6078], ["O", 0.3422, 0.9712, 0.6462], ["O", 0.9604, 0.0689, 0.4627], ["O", 0.0258, 0.4188, 0.7601], ["Be", 0.3689, 0.1709, 0.1639], ["La", 0.8717, 0.1025, 0.8109], ["Be", 0.1414, 0.6986, 0.1726], ["O", 0.9822, 0.9371, 0.9005], ["O", 0.6501, 0.6718, 0.6155], ["O", 0.8071, 0.809, 0.7282], ["La", 0.9026, 0.3399, 0.0564], ["O", 0.3942, 0.8956, 0.2789], ["O", 0.8155, 0.1363, 0.6171], ["La", 0.9255, 0.7301, 0.9031]]}, "structure_after_r2scan": {"lattice_angstrom": [[10.944, -1.101, 0.041], [-1.101, 11.24, -0.166], [0.041, -0.166, 11.611]], "sites_fractional": [["La", 0.2065, 0.8937, 0.1544], ["O", 0.787, 0.9236, 0.2036], ["O", 0.5272, 0.1797, 0.1955], ["La", 0.6046, 0.8448, 0.8824], ["Be", 0.3705, 0.9809, 0.3913], ["La", 0.2634, 0.6688, 0.9157], ["O", 0.1497, 0.6942, 0.3084], ["Be", 0.159, 0.7555, 0.4283], ["Be", 0.8353, 0.035, 0.4946], ["O", 0.4984, 0.0207, 0.4551], ["Be", 0.383, 0.3513, 0.5464], ["O", 0.9904, 0.5277, 0.4441], ["La", 0.9324, 0.071, 0.0967], ["Be", 0.1446, 0.9235, 0.8752], ["Be", 0.9832, 0.6458, 0.534], ["Be", 0.7329, 0.8619, 0.6406], ["La", 0.1508, 0.4377, 0.5533], ["La", 0.6041, 0.5607, 0.0363], ["Be", 0.9899, 0.1558, 0.5664], ["O", 0.4806, 0.2012, 0.8406], ["O", 0.8158, 0.5483, 0.0928], ["O", 0.8933, 0.6483, 0.286], ["O", 0.7857, 0.2141, 0.1337], ["La", 0.1438, 0.1746, 0.3501], ["O", 0.0138, 0.5954, 0.8326], ["O", 0.2604, 0.6376, 0.1144], ["Be", 0.7614, 0.5803, 0.2296], ["O", 0.3565, 0.0538, 0.0634], ["O", 0.4697, 0.2467, 0.525], ["O", 0.2345, 0.8607, 0.9595], ["O", 0.1037, 0.82, 0.7692], ["O", 0.311, 0.2996, 0.9725], ["O", 0.7636, 0.1129, 0.4073], ["O", 0.726, 0.7611, 0.0159], ["La", 0.4337, 0.7049, 0.2461], ["O", 0.7256, 0.3458, 0.5142], ["La", 0.6787, 0.6288, 0.4518], ["O", 0.7319, 0.3027, 0.8834], ["O", 0.5271, 0.4686, 0.5257], ["Be", 0.6027, 0.3196, 0.825], ["O", 0.0775, 0.1292, 0.6701], ["La", 0.9123, 0.8625, 0.346], ["O", 0.0425, 0.7119, 0.0993], ["La", 0.2294, 0.3964, 0.1207], ["Be", 0.0599, 0.688, 0.7379], ["La", 0.1749, 0.2563, 0.8194], ["O", 0.3203, 0.3805, 0.6677], ["La", 0.615, 0.0171, 0.2715], ["O", 0.6719, 0.6813, 0.2272], ["Be", 0.3987, 0.0675, 0.7872], ["O", 0.2952, 0.3562, 0.4378], ["O", 0.0173, 0.2738, 0.484], ["Be", 0.5913, 0.361, 0.5626], ["O", 0.7407, 0.5976, 0.8059], ["O", 0.2804, 0.0543, 0.4503], ["La", 0.4798, 0.8356, 0.5818], ["O", 0.4375, 0.4911, 0.184], ["O", 0.6971, 0.4648, 0.299], ["O", 0.0367, 0.7805, 0.4821], ["O", 0.0611, 0.991, 0.2342], ["O", 0.1006, 0.6327, 0.6259], ["O", 0.5327, 0.4109, 0.8996], ["Be", 0.0124, 0.5909, 0.3253], ["O", 0.4587, 0.9737, 0.8743], ["O", 0.2509, 0.0409, 0.8362], ["O", 0.142, 0.4565, 0.9328], ["La", 0.1546, 0.9602, 0.611], ["O", 0.471, 0.6499, 0.9124], ["Be", 0.3341, 0.9853, 0.9431], ["Be", 0.0659, 0.4777, 0.8296], ["Be", 0.4006, 0.1076, 0.5316], ["La", 0.4867, 0.3519, 0.315], ["O", 0.3389, 0.6763, 0.6969], ["O", 0.8506, 0.6337, 0.6018], ["Be", 0.2369, 0.7026, 0.62], ["La", 0.8541, 0.3264, 0.3582], ["O", 0.5129, 0.7194, 0.4274], ["Be", 0.9404, 0.6105, 0.156], ["O", 0.3084, 0.2321, 0.2159], ["Be", 0.6928, 0.8074, 0.1453], ["O", 0.5585, 0.8474, 0.1352], ["O", 0.7675, 0.8919, 0.5074], ["O", 0.0281, 0.5147, 0.1983], ["Be", 0.4289, 0.3002, 0.9106], ["La", 0.6047, 0.1397, 0.9975], ["O", 0.9862, 0.2047, 0.9323], ["Be", 0.7706, 0.6929, 0.7056], ["O", 0.6518, 0.9551, 0.6958], ["O", 0.7426, 0.0199, 0.9502], ["La", 0.4977, 0.5343, 0.7321], ["O", 0.6155, 0.358, 0.6972], ["O", 0.2663, 0.7891, 0.5179], ["La", 0.8294, 0.4478, 0.702], ["O", 0.0432, 0.259, 0.1986], ["La", 0.6453, 0.1401, 0.5945], ["O", 0.3961, 0.0435, 0.6517], ["O", 0.9858, 0.0387, 0.4721], ["O", 0.0339, 0.3887, 0.7299], ["Be", 0.3883, 0.1537, 0.1535], ["La", 0.8848, 0.0484, 0.7974], ["Be", 0.1329, 0.637, 0.1744], ["O", 0.0176, 0.9483, 0.9391], ["O", 0.6363, 0.7177, 0.6485], ["O", 0.8244, 0.8338, 0.747], ["La", 0.9017, 0.3597, 0.0309], ["O", 0.3701, 0.9042, 0.2848], ["O", 0.8497, 0.1249, 0.6145], ["La", 0.911, 0.7431, 0.9352]]}, "run_times": ["r²SCAN and HSE06 on the channel's crystal in our DFT code (4 atoms): 11 s on 16 vCPUs (Intel Xeon).", "melt, quench and vibrations of the glass with PET-MAD, 6 runs (108 atoms): 2,300 to 4,019 s each on 4 vCPUs (AMD EPYC).", "r²SCAN relaxation of the glass in our DFT code, 6 runs (108 atoms): 173 to 615 s each on 16 vCPUs (AMD EPYC, Intel Xeon).", "levels of the glass in our DFT code, once with HSE06 and twice with dielectric-dependent PBE0, 6 runs (108 atoms): 226 to 389 s each on 16 vCPUs (AMD EPYC, Intel Xeon).", "melt and quench of the insulator on the channel with PET-MAD, 10 runs (294 atoms): 801 to 4,355 s each on 16 vCPUs (AMD EPYC, Intel Xeon).", "r²SCAN relaxation of the stack in our DFT code, 10 runs (384 atoms): 479 to 1,226 s each on 16 vCPUs (AMD EPYC, Intel Xeon)."]}